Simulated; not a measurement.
{"formula": "Ca3Pd4In7", "space_group": "C2/m", "property": "electric field gradients and quadrupole couplings", "method": {"name": "r²SCAN", "program": "our DFT code", "known_error": "In our tests on 74 crystals, 83 quadrupole couplings of various elements lay typically 10% from the measured ones, and within 25% four times in five, though small ones can be far off."}, "notes": ["The gradients are for atoms at rest. Vzz is the tensor's principal value of largest size. A coupling is the size of eQVzz/h, for the isotope's tabulated quadrupole moment Q (Stone, IAEA, INDC(NDS)-0833, 2021). A site's number counts its element's sites in the structure's order.", "Spin–orbit coupling is left out, which can move the gradients at and beside In. In our tests it moved some heavy elements' by next to nothing, and Bi's in Bi₂Se₃ by over half."], "caution": "Some of these results are doubtful; see the notes after them.", "values": {"sites": {"Ca1": {"Vzz_1e21_V_per_m2": 1.09, "asymmetry": 0.27, "isotope": "43Ca", "quadrupole_coupling_size_MHz": 1.07, "highest_NQR_line_MHz": 0.229}, "Ca2": {"Vzz_1e21_V_per_m2": 2.18, "asymmetry": 0.37, "isotope": "43Ca", "quadrupole_coupling_size_MHz": 2.15, "highest_NQR_line_MHz": 0.454}, "Pd1": {"Vzz_1e21_V_per_m2": 7.21, "asymmetry": 0.31, "isotope": "105Pd", "quadrupole_coupling_size_MHz": 115, "highest_NQR_line_MHz": 33.9}, "Pd2": {"Vzz_1e21_V_per_m2": -3.72, "asymmetry": 0.14, "isotope": "105Pd", "quadrupole_coupling_size_MHz": 59.4, "highest_NQR_line_MHz": 17.8}, "In1": {"Vzz_1e21_V_per_m2": -7.34, "asymmetry": 0.2, "Vzz_axis": "at 16° to its shortest bond (to Pd)", "isotope": "115In", "quadrupole_coupling_size_MHz": 137, "highest_NQR_line_MHz": 22.8}, "In2": {"Vzz_1e21_V_per_m2": 9.68, "asymmetry": 0.12, "Vzz_axis": "at 82° to its shortest bond (to Pd)", "isotope": "115In", "quadrupole_coupling_size_MHz": 181, "highest_NQR_line_MHz": 30.1}, "In3": {"Vzz_1e21_V_per_m2": -6.2, "asymmetry": 0.5, "Vzz_axis": "at 23° to its shortest bond (to Pd)", "isotope": "115In", "quadrupole_coupling_size_MHz": 116, "highest_NQR_line_MHz": 18.9}, "In4": {"Vzz_1e21_V_per_m2": 9.61, "asymmetry": 0.97, "isotope": "115In", "quadrupole_coupling_size_MHz": 179, "highest_NQR_line_MHz": 27.5}}}, "structure": {"cell": {"a": 16.575, "b": 4.508, "c": 9.999, "beta": 122.63}, "sites": [["Ca", "2a", 0, 0, 0], ["Ca", "4i", 0.3069, 0, 0.2997], ["Pd", "4i", 0.1177, 0, 0.8345], ["Pd", "4i", 0.3349, 0, 0.719], ["In", "2c", 0, 0, 0.5], ["In", "4i", 0.159, 0, 0.4265], ["In", "4i", 0.316, 0, 0.9709], ["In", "4i", 0.4971, 0, 0.7155]], "relaxed_in": "r²SCAN", "starting_structure": "a calculated one from the Alexandria database"}, "ground_state": {"method": "r²SCAN", "program": "our DFT code", "energy_above_hull_meV_per_atom": 44, "magnetic_order": "none"}, "notes_on_the_results": {"notes": ["By Löwdin's projections, In1's p orbital along the axis of Vzz holds 0.82 electrons, and the two across it 0.70 each on average; In2's p orbital along the axis of Vzz holds 0.61 electrons, and the two across it 0.76 each on average; In4's p orbital along the axis of Vzz holds 0.69 electrons, and the two across it 0.76 each on average. These counts move charge from anions to cations, so they compare only between sites with like neighbours, and to about 0.03 electron. In our tests an imbalance of under 0.2 electron followed the gradient poorly.", "The gradient at Pd1 and Pd2 is what is left of large parts that cancel. In our repeats of gradients over 0.3 × 10²¹ V/m² that passed our other checks, our DFT code's and VASP's sizes differed by over a quarter at 3 of 36 sites of Pd and 12 of 55 of Pt.", "At Ca1, Ca2, Pd1 and Pd2, a coarser mesh of k-points may change the gradient by up to a quarter, or by 0.04 × 10²¹ V/m² where it is small.", "Where the asymmetry is near 1, Vzz's sign and axis say little."]}, "run_times": {"this_property": ["Our DFT code, r²SCAN single point with electric field gradients, 2 runs (14 atoms): 18 s (288 k-points) and 28 s (675 k-points) on 16 vCPUs.", "Our DFT code, r²SCAN single point (14 atoms, 288 k-points): 22 s on 16 vCPUs (AMD EPYC).", "Together these used 18 vCPU-minutes."]}}